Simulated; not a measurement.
{"formula": "AgCu2NbSe4", "space_group": "P-42m", "property": "point defect", "of": {"defect": "Ag vacancy"}, "method": {"name": "r²SCAN+rVV10 supercell at one k-point, searched from several starting structures in PBEsol, corrected for its size, and set against HSE06's band edges", "program": "VASP 6.6.1, with our DFT code for the band edges and the permittivity, and pydefect 0.10.1 for the correction"}, "notes": ["Charges from +1 to −1 were calculated, in a supercell of 48 atoms whose images lie 10.0 Å apart. There, at one mean-value k-point, away from Γ, VASP relaxed five defect structures with PBEsol, and then, with r²SCAN+rVV10, the best at each charge that the defect held. A relaxation stops, often at its first step in the second functional, once it is predicted to gain under 4 meV more in the first or 8 meV in the second, and that gain is counted. One that runs out of steps may have up to 50 meV left. The size correction (after Kumagai and Oba) uses a static permittivity of 6.4 to 7.2 by axis.", "The remaining notes are on the crystal's structure and ground state.", "r²SCAN+rVV10 puts Cu's and Ag's filled d levels too high, so such a compound's gap is typically 0.6 to 1.1 eV too narrow, and can close."], "structure": {"cell": {"a": 5.649, "c": 6.034}, "sites": [["Ag", "1a", 0, 0, 0], ["Cu", "2f", 0.5, 0, 0.5], ["Nb", "1c", 0, 0, 0.5], ["Se", "4n", 0.2566, 0.2566, 0.274]], "relaxed_in": "r²SCAN+rVV10", "starting_structure": "a calculated one, made by putting other elements into a structure from the Materials Project or the Crystallography Open Database and relaxing it with the learned potential PET-OMat"}, "values": {"host_band_gap_eV": 2.02, "stable_charges": [0, -1], "transition_levels": [{"charges": "0/-1", "above_valence_band_eV": 0.22, "below_conduction_band_eV": 1.8, "kind": "shallow acceptor"}], "formation_energy_with_fermi_level_at_valence_band_top_eV": {"0": 1.16, "-1": 1.38}, "formation_energy_with_fermi_level_in_mid_gap_eV": 0.37, "growth_for_these_energies": {"favours_the_defect": "most", "chemical_potentials_from_elements_at_0_K_eV": {"Ag": -0.14}, "in_equilibrium_with": ["solid Ag₂Se from the Materials Project", "solid NbSe₃ from the Materials Project", "solid Cu₃NbSe₄ from the Materials Project"]}, "opposite_growth": {"chemical_potentials_from_elements_at_0_K_eV": {"Ag": -0.06}, "in_equilibrium_with": ["solid Ag₂Se from the Materials Project", "solid NbSe₂ from the Materials Project", "solid Cu₃NbSe₄ from the Materials Project"], "adds_to_formation_energy_eV": 0.08}}, "ground_state": {"method": "r²SCAN+rVV10", "program": "our DFT code", "energy_above_hull_meV_per_atom": 0, "magnetic_order": "none"}, "notes_on_the_results": {"notes": ["Aligned by the mean electrostatic potential, HSE06's valence-band top lies 0.42 eV below r²SCAN+rVV10's, and its conduction-band bottom 0.21 eV above r²SCAN+rVV10's, whose gap is 1.40 eV with the supercell's settings. Unless it is said below, a deep level stays put while those edges move, so its depth changes by that edge's shift.", "The level (0/−1) is shallow: no deeper state of its hole was found by a search that began in PBEsol, and a hydrogen-like model with a calculated band mass of 0.78 free-electron masses binds it by roughly 0.22 eV.", "At a charge of −1, its 4 nearest Se (at first 2.63 Å away) move about 0.1 Å inwards, and its 2 nearest Nb (at first 3.02 Å away) move about 0.05 Å inwards.", "With the Fermi level less than 0.64 eV below the conduction-band bottom its energy is below zero, so it would form until it had pushed the Fermi level back."], "on_the_method": {"known_error": "This sort of defect wasn't checked systematically, but donors' levels deeper than 0.1 eV were 0.4 eV from measured ones on average, and anion vacancies' 0.6 eV; formation energies were 0.5 eV off for Schottky and Frenkel pairs, nearly all in halides, and a like calculation of neutral oxygen vacancies was 0.8 eV off."}}, "run_times": {"this_property": ["Our DFT code, r²SCAN single point, 2 runs (8 atoms): 7 s (48 k-points) and 19 s (192 k-points) on 4 vCPUs (AMD EPYC).", "Our DFT code, r²SCAN single point with band energies, 2 runs (8 atoms, 48 k-points): 14 s (bands at 20 k-points) and 38 s (bands at 41 k-points) on 4 vCPUs.", "Our DFT code, HSE06 single point with band energies (8 atoms, 5×5×5 k-mesh, bands at 7 k-points): 2.3 min on 16 vCPUs (Intel Xeon).", "Our DFT code, r²SCAN single point with band energies (8 atoms, 5×5×5 k-mesh, bands at 4 k-points): 8 s on 4 vCPUs (AMD EPYC).", "Our DFT code, r²SCAN DFPT Γ-point phonons, permittivity and Born charges with their ground state (8 atoms, 5×5×5 k-mesh, further k-points of its own for the field's response): 36 s on 16 vCPUs (Intel Xeon).", "pydefect, finite-size charge corrections, 5 runs: 2 to 3 s each on 4 vCPUs (AMD EPYC), summing to 11 s.", "Its runs, timed or not, include those on the perfect crystal, and any on an element, but not those behind its hull of competing phases."]}}